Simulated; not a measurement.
{"formula": "Bi2CuSbO6", "space_group": "P2_1/c", "property": "point defect", "of": {"defect": "Nd on Bi's site"}, "method": {"name": "HSE06 supercell at one k-point, with the atoms held where r²SCAN left them after a search in PBEsol, and corrected for its size, with the 4f electrons of Nd held in the core, as many as Nd³⁺ has", "program": "VASP 6.6.1, with our DFT code for the band gap and the permittivities, and pydefect 0.10.1 for the correction", "known_error": "This sort of defect wasn't checked systematically, but donors' levels deeper than 0.1 eV were 0.3 eV from measured ones on average, and anion vacancies' 0.5 eV; any level at which the 4f shell of Nd gains or loses an electron is missing, and so is any charge that needs one."}, "notes": ["Charges from +2 to −2 were calculated, in a supercell of 80 atoms whose images lie 11.1 Å apart. There, at one mean-value k-point, away from Γ, VASP relaxed 16 defect structures with PBEsol, and then, with r²SCAN, the best at each charge that the defect held. A relaxation stops, often at its first step in the second functional, once it is predicted to gain under 4 meV more in the first or 8 meV in the second, and that gain is counted. One that runs out of steps may have up to 50 meV left. The size correction (after Kumagai and Oba) uses a static permittivity of 26 to 196 by axis.", "The 4f electrons of Nd are held in the core, so any band edge, level or trapping that they would bring is left out.", "An electron that might trap itself beside it wasn't sought. Only the nearest neighbours are listed, so longer bonds may be left out.", "In such a compound of Bi, HSE06's gap may be too wide as well as too narrow, and the levels' depths err with it.", "The remaining notes are on the crystal's structure and ground state.", "r²SCAN binds monovalent Cu in oxides too weakly against divalent Cu and the metal, by about 0.1 eV for each Cu atom in our test against measurement. So it makes Cu₂O unstable against CuO and Cu, though the real one is stable.", "r²SCAN puts Cu's and Ag's filled d levels too high, so such a compound's gap is typically 0.8 to 1.5 eV too narrow, and can close.", "With spin–orbit coupling a gap in r²SCAN is usually too narrow, so it needn't be nearer the real one than the gap without."], "caution": "Some of these results are doubtful; see the notes after them.", "structure": {"cell": {"a": 5.828, "b": 6.482, "c": 9.003, "beta": 126.53}, "sites": [["Bi", "4e", 0.257, 0.0576, 0.756], ["Cu", "2a", 0, 0, 0], ["Sb", "2d", 0.5, 0, 0.5], ["O", "4e", 0.1549, 0.1194, 0.4582], ["O", "4e", 0.3316, 0.7179, 0.4405], ["O", "4e", 0.362, 0.0478, 0.2347]], "relaxed_in": "r²SCAN", "starting_structure": "a calculated one from the Alexandria database"}, "values": {"host_band_gap_eV": 2.88, "stable_charges": null, "transition_levels": [{"charges": "+1/0", "above_valence_band_eV": null, "below_conduction_band_eV": null}, {"charges": "0/-2", "above_valence_band_eV": null, "below_conduction_band_eV": null}]}, "ground_state": {"method": "r²SCAN", "program": "our DFT code", "energy_above_hull_meV_per_atom": 99, "magnetic_order": "none"}, "notes_on_the_results": {"notes": ["VASP then ran HSE06 on four of the defect's structures and on the perfect cell, with the atoms held. Those are the states that were stable in r²SCAN or might become so, and the hybrid hasn't tested any other charge. The valence-band top is the perfect cell's highest level, moved by r²SCAN's step from its k-point to the true top, and the gap of 2.9 eV is HSE06's by our DFT code. These values leave out spin–orbit coupling, which narrows the ground state's gap by 0.37 eV.", "The study in r²SCAN has these doubts. At a charge of −2, but for the move of the conduction-band bottom to HSE06's, electrons are bound hardly more deeply than in the perfect crystal, if at all, and may lie on the host. So that charge isn't counted. A hole traps itself beside it by 0.61 eV, and in the perfect crystal by 0.51 eV, so the defect hardly binds it, and the energy and levels at a charge of +1 aren't counted. Whether a charge more negative than 0 is stable isn't known, since that turns on an energy that this method can't give. The hybrid ran only on its structures, so a level beside a charge of +1 and −2 isn't settled here either.", "As the Fermi level rises through the gap, the defect's charge seems to go from +1 to 0, then −2. (+1/0) isn't settled, and came out 0.45 eV above the valence-band top and 2.42 eV below the conduction-band bottom. (0/−2) isn't settled, and came out 2.18 eV above the valence-band top and 0.70 eV below the conduction-band bottom. It takes more than one electron at once (negative U), and there the charge −1 lies 0.80 eV higher.", "Counting from the valence-band top, the study from r²SCAN's energies, in the same gap, has (+1/0) at 0.61 eV; (0/−2) at 2.17 eV. That study's energy at a charge of +1 isn't plain r²SCAN's, whose self-interaction tends to spread a carrier. The trapped hole's energy is taken from its orbital, as calculated in the same structure without that carrier. Not all of that study's levels are settled.", "At a charge of 0, it has 8 O at 2.36 to 2.81 Å, where Bi had 6 O at 2.28 to 2.66 Å. At a charge of +1, with one unpaired electron and 73% of the atoms' spin on one Cu, it has 8 O at 2.36 to 2.75 Å, where Bi had 6 O at 2.28 to 2.66 Å. At a charge of −2, it has 8 O at 2.37 to 2.85 Å, where Bi had 6 O at 2.28 to 2.66 Å, and 2 O atoms have moved 0.7 to 0.8 Å off their sites.", "At a charge of +1, HSE06 leaves a force of 1.0 eV/Å, net of any in the perfect cell, on an atom, so that state might gain up to some tenths of an eV by relaxing. With self-interaction taken out, the study in r²SCAN traps a hole 0.61 eV from the valence-band top, at a charge of +1. Methods can differ by half an eV or more on such a carrier, even on one structure."]}, "run_times": {"this_property": ["Our DFT code, r²SCAN single point (20 atoms, 36 k-points): 15 s on 4 vCPUs (AMD EPYC).", "Our DFT code, HSE06 single point with band energies (20 atoms, 36 k-points, bands at 4 k-points): 81 s on 16 vCPUs (AMD EPYC).", "Our DFT code, r²SCAN single point with band energies (20 atoms, 80 k-points, bands at 4 k-points): 35 s on 4 vCPUs (Intel Xeon).", "Our DFT code, r²SCAN DFPT Γ-point phonons, permittivity and Born charges with their ground state (20 atoms, 54 k-points, further k-points of its own for the field's response): 2.1 min on 16 vCPUs (Intel Xeon).", "Our DFT code, r²SCAN DFPT Γ-point phonons with their ground state (20 atoms, 224 k-points): 2.3 min on 16 vCPUs (AMD EPYC).", "pydefect, finite-size charge corrections, 25 runs: 2 to 5 s each on 4 vCPUs, summing to 83 s.", "Its runs, timed or not, include those on the perfect crystal, and the semilocal search for the defect's structures."]}}